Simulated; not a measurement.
{"formula": "Ac3Al2VO9", "space_group": "P-3m1", "property": "magnetic ground state among collinear orders", "method": {"name": "r²SCAN+U (U = 1 eV on V)", "program": "dft", "known_error": "On oxides and halides with a U in our tests, it told rightly whether a magnet has a net moment or is an antiferromagnet in 158 of 184, missed measured ordered moments by 0.3 μB on average, and gave an order to 10 of 11 that really have none."}, "notes": ["The moments are spins alone, and a site's is that within a sphere whose radius is about 0.4 of its atom's shortest bond.", "The values with spin–orbit coupling rest on a further run, with no atom moved and the spins started along c. All the others leave it out.", "In our tests on oxides, the gap in r²SCAN with a U missed measured ones by 0.5 eV on average, and was about as often too wide as too narrow.", "The nearest spins form triangles, whose three spins can't all be opposed. So a non-collinear order, which this search leaves out, may be lower."], "caution": "Some of these results are doubtful; see the notes after them.", "structure": {"cell": {"a": 5.503, "c": 6.787}, "sites": [["Al", "2d", "1/3", "2/3", 0.1623], ["Ac", "1a", 0, 0, 0], ["Ac", "2d", "1/3", "2/3", 0.6676], ["V", "1b", 0, 0, 0.5], ["O", "3e", 0.5, 0, 0], ["O", "6i", 0.1705, 0.8295, 0.3263]], "relaxed_in": "r²SCAN+U (U = 1 eV on V)", "starting_structure": "a calculated one from the Alexandria database"}, "values": {"magnetic_order": "antiferromagnetic", "kind_of_order_is_decided_in_this_method": true, "net_moment_μB_per_formula_unit": 0.0, "site_moments_μB": {"V": [1.51, -1.51]}, "with_spin_orbit": {"sizes_of_spin_moments_μB": {"V": 1.51}}, "without_it_on_the_same_k_points": {"sizes_of_spin_moments_μB": {"V": 1.51}}, "list_of_orders": [{"order": "the ground state's order (spins opposed in 2/3 of the V–V pairs at 5.50 Å and none at 6.79 Å)", "energy_meV_per_magnetic_atom": -1.6}, {"order": "spins opposed in 2/3 of the V–V pairs at 5.50 Å and all at 6.79 Å", "energy_meV_per_magnetic_atom": -1.5}, {"order": "spins opposed in none of the V–V pairs at 5.50 Å and all at 6.79 Å", "energy_meV_per_magnetic_atom": -0.1}, {"order": "parallel spins", "energy_meV_per_magnetic_atom": 0}]}, "ground_state": {"method": "r²SCAN+U", "program": "dft", "energy_above_hull_meV_per_atom": 3}, "notes_on_the_results": {"notes": ["By their coarse meshes of k-points, the list's energies can be several meV off.", "Spins are opposed in 2/3 of the V–V pairs at 5.50 Å and in none at 6.79 Å. The spins form alternating (100) layers, 4.8 Å apart.", "This is the lowest state found from five collinear starts. The list's distances and energies, per V, are from rougher runs with fewer k-points, on the structure relaxed from parallel spins. With the full k-points, and relaxed only where that promised a gain, this state lies 1.5 meV per V below parallel spins. Relaxing this order promised next to no gain, so its structure is the one to which the parallel start relaxed. The list leaves out the state without moments, which lies at +1789.", "The electrons with a U may settle in several states, and this is the lowest that a search found in this cell."]}}